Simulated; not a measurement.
{"formula": "Cu7Te4", "space_group": "P-3m1", "property": "Bader charges", "method": {"name": "r²SCAN, with Bader's analysis of the density", "program": "our DFT code", "known_error": "In our tests on over 100 crystals, our DFT code's and VASP's mean charges of an element differed by 0.01 e in the median, and by about 0.3 e at most, in perchlorates, where our DFT code's match a calculation with all the electrons."}, "notes": ["Sites are numbered by element in the order of the structure's list, and are given only where an element's atoms differ by 0.05 e or more.", "A Bader charge is not an oxidation state: in a salt it's usually smaller, and in an alloy it also counts how the atoms share the space.", "Our own script averages the atoms' charges, and gives any maximum of the density on a bond between two like atoms of a non-metal or metalloid to those atoms.", "Electrons between the atoms, as in an electride, count as an atom's unless the density has a maximum there.", "The values leave out spin–orbit coupling."], "caution": "The crystal's structure or ground state is in some doubt; see the notes after the results.", "values": {"mean_charges_e": {"Cu": 0.17, "Te": -0.3}, "charges_of_unlike_sites_e": {"Cu1": 0.21, "Cu2": 0.2, "Cu3": 0.13}, "mean_basin_volumes_Å3": {"Cu": 13.7, "Te": 30.3}}, "structure": {"cell": {"a": 8.283, "c": 7.301}, "sites": [["Cu", "2d", "1/3", "2/3", 0.1413], ["Cu", "6i", 0.1735, 0.8265, 0.5721], ["Cu", "6i", 0.4865, 0.5135, 0.3296], ["Te", "2d", "1/3", "2/3", 0.7654], ["Te", "6i", 0.152, 0.848, 0.2172]], "relaxed_in": "r²SCAN", "starting_structure": "a calculated one from the Open Quantum Materials Database"}, "ground_state": {"method": "r²SCAN", "program": "our DFT code", "energy_above_hull_meV_per_atom": 0, "magnetic_order": "none"}, "notes_on_the_results": {"notes": ["The remaining notes are on the crystal's structure and ground state.", "Learned potentials relaxed some other structures of this formula and put them higher, and DFT didn't calculate them, so one may still be lower."]}, "run_times": {"this_property": ["Our DFT code, r²SCAN single point with Bader charges (22 atoms, 243 k-points): 29 s on 16 vCPUs (Intel Xeon)."]}}